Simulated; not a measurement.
{"formula": "ScZrPd", "space_group": "Cmcm", "property": "plasma frequency and Fermi velocity", "method": {"name": "r²SCAN", "program": "The DFT code and BoltzTraP2 26.3.1", "known_error": "In our tests on 28 metals, its plasma frequencies missed the measured ones by 13% in the median and were mostly too high, most of all in the magnets Fe and FeSn, at 1.7 and 2.6 times the measured."}, "notes": ["BoltzTraP2 interpolated the bands from 16005 irreducible k-points. The sums over the Fermi surface are at 300 K, without spin–orbit coupling. The plasma frequency is Drude's, unscreened. All electrons are taken to have one mean free path λ, which isn't calculated. Correlations that make electrons heavier are left out."], "values": {"plasma_frequency_eV": 3.56, "rms_fermi_velocity_1e5_m_per_s": 3.64, "resistivity_times_mean_free_path_1e-16_ohm_m2": 15.6, "lowest_plasma_frequency_eV": 1.9, "highest_plasma_frequency_eV": 4.4, "resistivity_times_mean_free_path_along_best_axis_1e-16_ohm_m2": 10.3, "resistivity_times_mean_free_path_along_worst_axis_1e-16_ohm_m2": 44.2}, "structure": {"cell": {"a": 3.484, "b": 14.448, "c": 4.64}, "sites": [["Sc", "4c", 0, 0.076, 0.25], ["Zr", "4c", 0, 0.7597, 0.25], ["Pd", "4c", 0, 0.4212, 0.25]], "relaxed_in": "r²SCAN", "starting_structure": "a calculated one from the Alexandria database"}, "ground_state": {"method": "r²SCAN", "program": "dft", "energy_above_hull_meV_per_atom": 73, "magnetic_order": "none"}, "notes_on_the_results": {"notes": ["The plasma frequency is 4.40 eV along a, 3.88 along c and 1.90 along b, with a root mean square of 3.56. On their own k-mesh, these sums have 0.71 states per eV and atom at the Fermi level.", "The resistivity times λ is 10.3 × 10⁻¹⁶ Ω m² along a, 13.9 along c and 44.2 along b, with a harmonic mean of 15.6."]}, "run_times": {"this_property": ["r²SCAN single point with band energies (6 atoms, 450 k-points, bands at 125 k-points): 30 s on 4 vCPUs (Intel Xeon).", "r²SCAN single point with band energies, 21 runs (6 atoms, 450 k-points): from 6 s (bands at 320 k-points) to 36 s (bands at 1,778 k-points) on 16 vCPUs, summing to 5.7 min.", "BoltzTraP2, band interpolation and Boltzmann transport, 4 runs (6 atoms, 6 bands): from 3 s (125 irreducible k-points) to 22 s (2,070 irreducible k-points) on 4 vCPUs (Intel Xeon), summing to 35 s.", "BoltzTraP2, band interpolation and Boltzmann transport, 2 runs (6 atoms, 6 bands): 1.7 min (5,492 irreducible k-points) and 20 min (16,005 irreducible k-points) on 32 vCPUs (AMD EPYC).", "Together these used 13 vCPU-hours."]}}